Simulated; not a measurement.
{"formula": "Lu6IrO12", "space_group": "R-3", "property": "relaxed structure and formation energy", "method": {"name": "r²SCAN", "program": "dft", "known_error": "On oxides and halides in our tests, it missed measured formation enthalpies by 0.07 eV per atom and volumes by 1% on average. Its competing phases and elements may have used any of our builds. Put on one zero, their energies agreed within 0.13 meV per atom in nine of ten, but about one magnetic run in fifty ended in another state."}, "notes": ["A learned potential took the relaxation's first steps, and DFT finished it. No distortion of lower symmetry was looked for, except any that an order of spins or orbitals brings, so the crystal may be unstable against one.", "The values with spin–orbit coupling rest on a further run, with no atom moved and the spins started along c. All the others leave it out.", "The hull is built from a list of measured and predicted phases of these elements, in the same method. Most of those were relaxed by a learned potential and then loosely by DFT, which in a few left the potential's cell as it was.", "In our tests the cohesive energies of 22 transition metals missed by 0.4 eV per atom on average, and a compound carries its elements' errors in proportion.", "A label such as O1 counts that element's sites, in the structure's order.", "The formation energy is relative to hcp Lu (ferromagnetic in r²SCAN, unlike the real metal; the moments lower that metal by about 25 meV per Lu atom), fcc Ir and O₂ molecules.", "Our list of phases has no other structure of this formula, so none was compared.", "Its gap is called direct or indirect in the zone of the magnetic cell, which is twice as large as the crystal's primitive cell and folds its bands.", "With spin–orbit coupling a gap in r²SCAN is usually too narrow, so it needn't be nearer the real one than the gap without.", "The magnetic orders were compared without spin–orbit coupling, which is strong on Ir, and can change which is lowest.", "r²SCAN can choose the wrong magnetic order, or give one to a crystal that really has none."], "caution": "Some of these results are doubtful; see the notes after them.", "structure": {"cell": {"a": 9.59, "c": 9.107}, "sites": [["Lu", "18f", 0.0408, 0.2541, 0.6431], ["Ir", "3a", 0, 0, 0], ["O", "18f", 0.0311, 0.2217, 0.399], ["O", "18f", 0.0381, 0.1879, 0.8871]], "relaxed_in": "r²SCAN", "before_relaxation": {"source": "a guess, made by putting other elements into another crystal's structure, and relaxing or resizing it with learned potentials", "space_group": "R-3", "cell": {"a": 9.556, "c": 9.073}, "sites": [["Lu", "18f", 0.0421, 0.2548, 0.6452], ["Ir", "3a", 0, 0, 0], ["O", "18f", 0.0315, 0.2217, 0.3995], ["O", "18f", 0.0401, 0.191, 0.8882]]}}, "values": {"formation_energy_eV_per_atom": -3.231, "energy_above_hull_meV_per_atom": 0, "cohesive_energy_eV_per_atom": 6.77, "band_gap_eV": 0.87, "gap_is_direct": false, "least_direct_gap_eV": 0.89, "density_g_per_cm3": 9.85, "volume_Å3_per_atom": 12.72, "magnetic_order": "antiferromagnetic", "kind_of_order_is_decided_in_this_method": true, "net_moment_μB_per_formula_unit": 0.0, "formation_energy_with_spin_orbit_eV_per_atom": -3.233, "band_gap_with_spin_orbit_eV": 0.69, "dimensions_of_bonding": 3, "is_polar": false, "nearest_neighbours_Å": {"Ir–O": 1.94, "Lu–O": 2.14}, "neighbours": {"Lu": "7 O at 2.14 to 2.62 Å", "Ir": "6 O at 1.94 Å [IrO₆ octahedron, angles 85 to 95°]", "O1": "4 Lu at 2.14 to 2.24 Å", "O2": "1 Ir at 1.94 Å and 3 Lu (1 at 2.31, 1 at 2.34 and 1 at 2.62 Å)"}, "shortest_distances_of_other_pairs_Å": {"Lu–Lu": 3.45, "Lu–Ir": 3.53}, "lowest_mixture_of_other_formulas": [{"formula": "Lu2O3", "space_group": "Ia-3", "share_of_atoms": 0.789, "formation_energy_eV_per_atom": -3.86, "structure_is_from": "the Materials Project"}, {"formula": "IrO2", "space_group": "P4_2/mnm", "share_of_atoms": 0.158, "formation_energy_eV_per_atom": -0.949, "structure_is_from": "the Materials Project"}, {"formula": "O2", "space_group": "C2/m", "share_of_atoms": 0.053, "formation_energy_eV_per_atom": -0.028, "structure_is_from": "the Materials Project"}], "energy_above_that_mixture_meV_per_atom": -32}, "notes_on_the_results": {"notes": ["Through its 7 O, Lu shares edges with 8 Lu and 1 Ir, and corners with 2 Lu and 1 Ir. Through its 6 O, Ir shares edges with 6 Lu, and corners with 6 Lu.", "The relaxed crystal is itself among the listed phases, one built by analogy with a form of Tm₆IrO₁₂.", "Its band edges weren't searched for again with spin–orbit coupling, so its gap with that may be too wide.", "Without a U, the gap in r²SCAN of a compound with moments on an open d shell can be several times too narrow."]}, "run_times": {"relaxation_and_ground_state": ["The learned potential PET-MAD, first guess at the structure, which DFT may not use (19 atoms): 10 s on 4 vCPUs (Intel Xeon).", "r²SCAN single point, 2 runs (19 atoms): 10 s (100 k-points, light settings) and 18 s (54 k-points, spin-polarised) on 4 vCPUs (AMD EPYC).", "r²SCAN single point, 8 runs (spin-polarised): from 8 s (19 atoms, 112 k-points, light settings) to 64 s (38 atoms, 80 k-points) on 16 vCPUs (AMD EPYC), summing to 2.8 min.", "r²SCAN relaxation (19 atoms, 100 k-points, spin-polarised, 6 steps): 18 s on 16 vCPUs (AMD EPYC).", "r²SCAN single point with band energies, 5 runs (38 atoms, spin-polarised): from 33 s (32 k-points, bands at 11 k-points) to 1.9 min (80 k-points, bands at 86 k-points) on 16 vCPUs (AMD EPYC), summing to 7.5 min.", "r²SCAN+SOC single point with band energies (38 atoms, 32 k-points, bands at 11 k-points): 11 min on 16 vCPUs (AMD EPYC).", "Together these used 5.9 vCPU-hours."]}}